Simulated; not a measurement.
{"material": "ZnO with Be on 8.33% of the cation sites, as a (0001) film at -3% biaxial strain", "series": ["ZnO with 4 Be on cation sites, in a cell of 48 formula units, as a film: the strain changes", "ZnO with 4 X on cation sites, in a cell of 48 formula units, as a film at -3% strain: the element X changes", "ZnO with n Be on cation sites, in a cell of 48 formula units, as a film at -3% strain: the number n changes"], "method": "Plane-wave PAW DFT in our DFT code, with static nuclei, in a neutral periodic cell of 48 formula units, Zn44Be4O48. Structures were searched with the learned potential PET-MAD, which also proposed the steps, and relaxed on r²SCAN+rVV10's forces at the k-point (¼, ¼, ¼). Values in r²SCAN, PBEsol and LDA are each relaxed again in that functional, on its own lattice, and HSE06's are single points on the r²SCAN+rVV10 structures. Energies, gaps and charges are taken on four k-points that include Γ, after a search for lower electronic states, which also tries spin in the main method, and in the others if the gap is narrow. A gap is between the last filled and the first empty level there, a defect's included. The smooth cutoff is centred at 570 eV, or 510 eV in HSE06. The film is a bulk cell with no surfaces, whose plane is held at this strain from the same composition's stress-free wurtzite phase (positive is tensile). Its height is free. The cations are in one fixed quasi-random arrangement. Coordinations are Hoppe's effective ones, with their weighted bond lengths. The dopants' and vacancies' sites aren't searched again in the reversed state, so it can differ in energy. Uniform reversal is a climbing elastic band on which the columns of atoms along c are held in step. The atoms are otherwise free. A barrier is its top over the starting state. That top wasn't tested for a second unstable direction, so a lower way may lie beside it. The polarisation is half the charge that a reversal moves along c, by Berry phases. Those phases, and the images' and the reversed state's energies, are at (¼, ¼, ¼). The steepest slope is the field along c at which the band's own path would run downhill throughout. Nothing is relaxed in a field, so it only estimates the intrinsic coercive field. Real films switch by nuclei and moving walls, at lower fields. The free path holds no atoms, and its barrier depends on the cell's size. It was searched with PET-MAD, on which its way between the saddles rests. The other methods have only the saddle that is highest in the main one.", "known_errors": ["The checks against measurements give mean differences, for r²SCAN+rVV10 unless another method is named. Our marks were set beforehand. A value's is in brackets, and changes between compositions or stresses have to be within 50% of their size, with 80% going the right way.", "The polarisation, against the remanent one of AlScN, AlBN, AlYN, AlGdN, GaScN and ZnMgO films: 7% off on 15 values (mark 10%); the changes are 37% off; 6 of 6 go the right way. This met our marks.", "The steepest slope of a uniform reversal's energy against its polarisation, in stress-free cells, against alloy films' coercive fields: 4.0 times as large on 9 values (mark 50%). This missed our marks. In clamped AlScN it's 6 times. Films switch by nuclei and moving walls.", "That slope's relative changes, against those of coercive fields: the changes are 39% off; 12 of 14 go the right way. This met our marks.", "Barriers have no measured values. Other dopants weren't checked, nor the effects of vacancies.", "VASP's r²SCAN+rVV10 differs by 1% on 6 barriers (of 228 meV per formula unit on average).", "In undoped crystals, on 24 barriers (of 409 meV per formula unit on average), the differences from the RPA are 3% for r²SCAN+rVV10, 4% for r²SCAN, 8% for PBEsol, 4% for LDA and 2% for HSE06.", "The free path is searched twice, the second time harder, and the lower sound one is kept. ", "Our DFT code warns that the Berry phases' mesh is coarse, but 2×2×4 k-points changed 7 polarisations by 0.2% at most.", "Another quasi-random arrangement of the dopants changed 12 uniform barriers by 4% on average, and 19 meV per formula unit at most."], "starting_state": {"r²SCAN+rVV10": {"a_A": 3.083, "c_A": 5.272, "c_over_a": 1.71, "mean_u": 0.3648, "least_and_most_buckling_of_a_column_A": [0.67, 0.84], "volume_per_cation_site_A3": 21.69, "by_element": {"Zn": {"coordination": 4.0, "bond_A": 1.946, "bader_charge_e": 1.28}, "Be": {"coordination": 4.0, "bond_A": 1.667, "bader_charge_e": 1.76}, "O": {"coordination": 3.8, "bond_A": 1.902, "bader_charge_e": -1.32}}, "mean_stress_in_the_plane_GPa": -7.4}, "gap_eV": {"r²SCAN+rVV10": 1.43, "HSE06": 2.77}}, "uniform_reversal": {"by the layered hexagonal structure": {"motion": "Each buckled layer flattens, and buckles the other way.", "barrier_meV_per_formula_unit": {"r²SCAN+rVV10": 362.3, "r²SCAN": 343.7, "PBEsol": 334.7, "LDA": 370.8, "HSE06": 352.4}, "polarisation_uC_per_cm2": {"r²SCAN+rVV10": 101.4, "r²SCAN": 100.4, "PBEsol": 101.2, "LDA": 104.5}, "steepest_slope_as_a_field_there_and_back_MV_per_cm": {"r²SCAN+rVV10": [46.9, 47.1]}, "reversed_state's_energy_meV_per_formula_unit": {"r²SCAN+rVV10": 0.1, "r²SCAN": 0.1, "PBEsol": 0.1, "LDA": 0.1}, "no_field": "In r²SCAN, PBEsol and LDA the band takes another way, or is too irregular for one.", "r²SCAN+rVV10": {"anions'_mean_travel_against_the_cations_A": 1.425, "effective_charge_of_an_anion_over_that_travel_e": -1.93, "images": {"charge_switched_uC_per_cm2": [0.0, 0.6, 2.6, 9.3, 20.9, 34.2, 47.5, 60.6, 73.5, 88.4, 96.5, 104.4, 108.2, 113.1, 116.0, 115.6, 131.1, 145.7, 158.9, 174.3, 191.9, 200.7, 202.5, 202.8, 202.8, 202.8, 202.8], "energy_meV_per_formula_unit": [0.0, 4.8, 21.5, 59.0, 127.0, 206.3, 276.1, 326.3, 354.2, 362.8, 361.3, 358.3, 356.0, 356.5, 357.6, 359.4, 353.0, 321.3, 266.2, 178.2, 67.7, 18.0, 3.7, 0.5, 1.0, 0.1, 0.1], "largest_force_left_eV_per_A": 0.08}}, "top": {"r²SCAN+rVV10": {"a_A": 3.083, "c_A": 5.459, "c_over_a": 1.771, "mean_u": 0.4784, "least_and_most_buckling_of_a_column_A": [0.11, 0.14], "volume_per_cation_site_A3": 22.46, "by_element": {"Zn": {"coordination": 3.4, "bond_A": 1.885, "bader_charge_e": 1.28}, "Be": {"coordination": 3.0, "bond_A": 1.516, "bader_charge_e": 1.75}, "O": {"coordination": 2.9, "bond_A": 1.809, "bader_charge_e": -1.32}}, "mean_stress_in_the_plane_GPa": -16.8}, "gap_eV": {"r²SCAN+rVV10": 1.45, "HSE06": 2.77}}}}, "lowest_free_path_found": {"search": "PET-MAD relaxed 10 paths, towards 1 reversed state. The one that was kept, by its r²SCAN+rVV10 top, began as the route by the layered hexagonal structure, taken by single columns. It has 22 high summits in PET-MAD, of which r²SCAN+rVV10 refined 1.", "barrier_meV_per_formula_unit": {"r²SCAN+rVV10": 76.7, "r²SCAN": 69.0, "PBEsol": 66.9, "LDA": 76.3, "HSE06": 62.0}, "r²SCAN+rVV10": {"barrier_eV_per_cell": 3.68, "barrier_over_the_lowest_uniform_one": 0.21, "columns_at_the_top": {"under a fifth of the way": 16, "on their way": 1, "over four fifths of the way": 7}}, "top": {"r²SCAN+rVV10": {"a_A": 3.083, "c_A": 5.402, "c_over_a": 1.752, "mean_u": 0.4501, "least_and_most_buckling_of_a_column_A": [-0.86, 0.89], "volume_per_cation_site_A3": 22.23, "by_element": {"Zn": {"coordination": 3.9, "bond_A": 1.939, "bader_charge_e": 1.29}, "Be": {"coordination": 3.9, "bond_A": 1.656, "bader_charge_e": 1.76}, "O": {"coordination": 3.7, "bond_A": 1.893, "bader_charge_e": -1.33}}, "mean_stress_in_the_plane_GPa": -8.7}, "gap_eV": {"r²SCAN+rVV10": 1.4, "HSE06": 2.76}}}, "changes": {"from": "ZnO with Be on 8.33% of the cation sites, as a (0001) film at 0% biaxial strain", "the barrier to uniform reversal by the layered hexagonal structure, in meV per formula unit": {"r²SCAN+rVV10": 116.1, "r²SCAN": 104.1, "PBEsol": 94.4, "LDA": 107.0, "HSE06": 88.3, "methods_agree_on_the_sign": "yes"}, "the barrier on the lowest free path found, in meV per formula unit": {"r²SCAN+rVV10": 12.8, "r²SCAN": 10.9, "PBEsol": 10.3, "LDA": 12.0, "HSE06": 8.8, "methods_agree_on_the_sign": "yes"}, "the polarisation that reverses by the layered hexagonal structure, in μC/cm²": {"r²SCAN+rVV10": 13.5, "r²SCAN": 13.1, "PBEsol": 13.1, "LDA": 13.8, "methods_agree_on_the_sign": "yes"}}, "r²SCAN+rVV10_structure_at_the_top_by_the_layered_hexagonal_structure": {"cell_A": [[9.249, 0.0, 0.0], [0.0, 10.679, 0.0], [0.0, 0.0, 10.917]], "fractional_positions": {"Zn": "0.9991 0.9884 0.9733; 0.1518 0.2458 0.9605; 0.9895 0.1764 0.2349; 0.1672 0.4219 0.2129; 0.0085 0.9975 0.4632; 0.1839 0.2537 0.4565; 0.0064 0.1623 0.6732; 0.1777 0.4196 0.7028; 0.9998 0.4912 0.9845; 0.1522 0.7405 0.9850; 0.9938 0.6664 0.2634; 0.1703 0.9126 0.2347; 0.0103 0.5044 0.4814; 0.1884 0.7487 0.4834; 0.0119 0.6735 0.7454; 0.1825 0.9218 0.7009; 0.3221 0.9961 0.9662; 0.5100 0.2348 0.0010; 0.3293 0.1474 0.2092; 0.4908 0.4290 0.2084; 0.4842 0.2566 0.4175; 0.3472 0.1865 0.7269; 0.3370 0.4871 0.9560; 0.4875 0.7458 0.9466; 0.3476 0.6643 0.2230; 0.5058 0.9034 0.1903; 0.4923 0.7647 0.5305; 0.3364 0.6527 0.7260; 0.5131 0.9339 0.7614; 0.6854 0.0086 0.9835; 0.8244 0.2464 0.8923; 0.6824 0.1723 0.2255; 0.8229 0.4227 0.2197; 0.6507 0.9975 0.4527; 0.8323 0.2636 0.4845; 0.6529 0.1698 0.6641; 0.8305 0.4314 0.6961; 0.6737 0.4889 0.9592; 0.8156 0.7349 0.0275; 0.8302 0.9071 0.2476; 0.6333 0.5072 0.4878; 0.8362 0.7547 0.4963; 0.6740 0.6655 0.7497; 0.8311 0.9211 0.7379", "Be": "0.3345 0.0013 0.4690; 0.5041 0.4182 0.7219; 0.3378 0.5016 0.4659; 0.6660 0.6632 0.2363", "O": "0.0036 0.0023 0.2428; 0.1708 0.2522 0.2366; 0.9977 0.1758 0.4468; 0.1982 0.4294 0.4791; 0.9968 0.9901 0.6729; 0.1771 0.2486 0.6591; 0.9870 0.1552 0.9401; 0.1570 0.4119 0.9164; 0.9971 0.4876 0.2700; 0.1806 0.7444 0.2675; 0.0042 0.6801 0.4462; 0.1942 0.9301 0.4920; 0.0094 0.5141 0.6748; 0.1749 0.7475 0.6801; 0.9975 0.6518 0.0416; 0.1576 0.9000 0.9226; 0.3291 0.9784 0.1537; 0.5004 0.2498 0.2150; 0.3340 0.1358 0.4195; 0.4707 0.4342 0.4082; 0.3372 0.0187 0.7562; 0.5024 0.2829 0.6825; 0.3241 0.1705 0.9958; 0.5097 0.4066 0.9966; 0.3189 0.5096 0.1489; 0.5265 0.7363 0.2309; 0.3497 0.6380 0.5011; 0.4696 0.9244 0.4684; 0.3615 0.4804 0.7502; 0.5008 0.7611 0.7249; 0.3163 0.6622 0.9278; 0.5116 0.9180 0.9622; 0.6556 0.0039 0.2451; 0.8344 0.2603 0.1581; 0.6584 0.1771 0.4633; 0.8191 0.4349 0.4924; 0.6694 0.9952 0.6702; 0.8344 0.2508 0.6974; 0.6497 0.1565 0.9053; 0.8438 0.4218 0.9027; 0.6632 0.5227 0.2187; 0.8082 0.7322 0.2183; 0.6659 0.6763 0.5172; 0.8311 0.9171 0.4336; 0.6400 0.4957 0.7072; 0.8461 0.7562 0.7846; 0.6614 0.6609 0.9431; 0.8348 0.9108 0.0311"}}, "run_times": ["one route's r²SCAN+rVV10 relaxations and elastic bands in our DFT code, with starts and steps from PET-MAD (96 atoms): 2,586 s on 8 vCPUs (AMD EPYC 9755).", "a search for paths with PET-MAD, and its r²SCAN+rVV10 saddles in our DFT code, 2 runs (96 atoms): 2,227 to 6,975 s each on 16 vCPUs (Intel Xeon 6975P-C, Intel Xeon Platinum 8259CL).", "r²SCAN+rVV10 single points in our DFT code, with a search for lower electronic states and Bader charges (96 atoms): 629 s on 8 vCPUs (AMD EPYC 9755).", "the phases, bands and saddle relaxed again in r²SCAN, in our DFT code, with steps from PET-MAD (96 atoms): 1,553 s on 8 vCPUs (AMD EPYC 9755).", "r²SCAN single points in our DFT code, with a search for lower electronic states (96 atoms): 92 s on 8 vCPUs (AMD EPYC 9755).", "the phases, bands and saddle relaxed again in PBEsol, in our DFT code, with steps from PET-MAD (96 atoms): 1,337 s on 8 vCPUs (AMD EPYC 9755).", "PBEsol single points in our DFT code, with a search for lower electronic states (96 atoms): 91 s on 8 vCPUs (AMD EPYC 9755).", "the phases, bands and saddle relaxed again in LDA, in our DFT code, with steps from PET-MAD (96 atoms): 1,535 s on 8 vCPUs (AMD EPYC 9755).", "LDA single points in our DFT code, with a search for lower electronic states (96 atoms): 74 s on 8 vCPUs (AMD EPYC 9755).", "HSE06 single points in our DFT code, with a search for lower electronic states (96 atoms): 27 s on one H100.", "r²SCAN+rVV10 single points in our DFT code, with a search for lower electronic states and Berry phases (96 atoms): 551 s on 8 vCPUs (AMD EPYC 9755).", "r²SCAN single points in our DFT code, with a search for lower electronic states and Berry phases (96 atoms): 425 s on 8 vCPUs (AMD EPYC 9755).", "PBEsol single points in our DFT code, with a search for lower electronic states and Berry phases (96 atoms): 423 s on 8 vCPUs (AMD EPYC 9755).", "LDA single points in our DFT code, with a search for lower electronic states and Berry phases (96 atoms): 287 s on 8 vCPUs (AMD EPYC 9755)."]}